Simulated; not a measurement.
{"formula": "Pt4Ag", "space_group": "Immm", "property": "electric field gradients and quadrupole couplings", "method": {"name": "r²SCAN", "program": "dft", "known_error": "These runs use the DFT code's usual PAW data, as the ground state did."}, "notes": ["The gradients are for atoms at rest. Vzz is the tensor's principal value of largest size. A site's number counts its element's sites in the structure's order.", "Spin–orbit coupling is left out, which can move the gradients at and beside Pt. In our tests it moved some heavy elements' by next to nothing, and Bi's in Bi₂Se₃ by over half.", "The gradients are those of the magnetic state, whose order, uneven filling of the orbitals or slight distortion can give a site a gradient or an asymmetry that the structure's symmetry forbids. Where it makes a site's atoms differ, the largest is given."], "caution": "Some of these results are doubtful; see the notes after them.", "values": {"sites": {"Pt1": {"Vzz_1e21_V_per_m2": 2.57, "asymmetry": 0.62, "Vzz_axis": "along b"}, "Pt2": {"Vzz_1e21_V_per_m2": 2.3, "asymmetry": 0.92, "Vzz_axis": "along a (towards a neighbouring Pt)"}, "Ag": {"Vzz_1e21_V_per_m2": 2.4, "asymmetry": 0.61}}}, "structure": {"cell": {"a": 2.778, "b": 4.009, "c": 14.003}, "sites": [["Pt", "4i", 0, 0, 0.2016], ["Pt", "4i", 0, 0, 0.3987], ["Ag", "2a", 0, 0, 0]], "relaxed_in": "r²SCAN", "starting_structure": "a calculated one from the Alexandria database"}, "ground_state": {"method": "r²SCAN", "program": "dft", "energy_above_hull_meV_per_atom": 52, "magnetic_order": "ferromagnetic", "kind_of_order_is_decided_in_this_method": false}, "notes_on_the_results": {"notes": ["By Löwdin's projections in the DFT code, Pt1's d orbitals hold 8.96 electrons, and dxy + dx²−y² − (dxz + dyz)/2 − dz² is +0.05, with z along the axis of Vzz; Pt2's d orbitals hold 9.04 electrons, and dxy + dx²−y² − (dxz + dyz)/2 − dz² is +0.08, with z along the axis of Vzz. These counts move charge from anions to cations, so they compare only between sites with like neighbours, and to about 0.03 electron. A positive imbalance makes Vzz more positive, but uneven p orbitals, which aren't counted, often outweigh it.", "The gradient at Pt1 and Pt2 is what is left of large parts that cancel.", "At Ag, a coarser mesh of k-points may change the gradient by up to a quarter, or by 0.04 × 10²¹ V/m² where it is small.", "We haven't compared a gradient at Pt1 and Pt2 with measurement, so the known error doesn't cover it.", "Where the asymmetry is near 1, Vzz's sign and axis say little.", "The remaining notes are on the crystal's structure and ground state.", "Another structure of this formula, one from the Materials Project in space group R-3m, lies 28 meV per atom below the crystal.", "The magnetic order is undecided, since the lowest states are too close to rank with confidence. DFT often gives a metal weak moments that the real one lacks, so this one's may not be real.", "The ground state leaves out spin–orbit coupling, which is strong on Pt, and can change or remove the moments, and with them the order and any gap."]}, "run_times": {"this_property": ["r²SCAN single point with electric field gradients (5 atoms, 5,145 k-points, spin-polarised): 69 s on 16 vCPUs (Intel Xeon).", "r²SCAN single point with electric field gradients on a coarser k-mesh as a check (5 atoms, 2,592 k-points, spin-polarised): 5.0 min on 4 vCPUs (Intel Xeon).", "r²SCAN single point (5 atoms, 1,080 k-points, spin-polarised): 2.0 min on 4 vCPUs (Intel Xeon).", "Together these used 46 vCPU-minutes."]}}